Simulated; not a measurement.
{"title": "On α-AlF₃(01-12) at its fivefold site, one Al atom takes 1 PMe₃", "sort": "ligand addition", "process": "A model of a step in thermal atomic layer etching. Materials and reagents are varied systematically, so this pair needn't be a known or workable etch.", "surface": "α-AlF₃(01-12) at its fivefold site. The reacting atom is one of the top Al atoms, chosen for its low coordination. It starts with 5 F as neighbours, of which no F is terminal.", "notation": "Each energy is that of its equation's right side less the left, so it's negative where energy is released. What isn't in square brackets is a gas. PMe₃ is trimethylphosphine.", "series": [{"series": "On fluorides and fluorinated surfaces, a metal atom takes 1 PMe₃", "what_changes": "the surface", "here": "α-AlF₃(01-12) at its fivefold site"}, {"series": "On surfaces of AlF₃, a metal atom takes 1 PMe₃", "what_changes": "the face or the site", "here": "α-AlF₃(01-12) at its fivefold site"}, {"series": "On the fivefold site of the (01-12) face of a trifluoride of corner-sharing octahedra, a metal atom takes 1 PMe₃", "what_changes": "the compound", "here": "AlF₃"}, {"series": "On α-AlF₃(01-12) at its fivefold site, one Al atom takes 1 of a neutral base", "what_changes": "the ligand", "here": "PMe₃"}, {"series": "On α-AlF₃(01-12) at its fivefold site, one Al atom takes one PMe₃ after another", "what_changes": "their number", "here": 1}], "method": {"slab": "The slab was cut from the crystal, at r²SCAN+rVV10's lattice, as a stoichiometric and nonpolar one whose ending the learned potential PET-MAD chose. Both its sides were relaxed in r²SCAN+rVV10 before its lowest atoms were held. For this record DFT relaxed all but the 56 held atoms of the slab's 192 (Al₄₈F₁₄₄), in a periodic cell of 13.87 by 13.87 Å at 88° (1.92 nm²) that is 30 Å high.", "dft": "Plane-wave PAW DFT in our DFT code, with a cutoff of 570 eV (around which the plane waves fade out), the Γ point alone, Gaussian smearing of 0.02 eV and a dipole correction. Each gas is one molecule in a box, at the same cutoff. Structures were converged on r²SCAN+rVV10's own forces, to 0.03 eV/Å unless a doubt says otherwise, by our optimiser, in which a learned potential only chooses the next point. Each energy is then a single point with a search for lower electronic states, magnetic ones included. The values in HSE06-D3(BJ), rev-vdW-DF2, RPBE and ωB97M-V are such single points on r²SCAN+rVV10's structures, and not those methods' own minima or saddles. RPBE has no dispersion term, so can put a state that dispersion binds, as it does a large adsorbed molecule, far too high.", "search": "Each changed surface was searched with the potential PET-MAD-S 1.6, learned from r²SCAN without spin, with D3(BJ) added, in 144 to 576 relaxations from random starts, short hot dynamics, ligands placed anew and hops of anions. Only forms in which every ligand is whole and bonded to the reacting atom, and no other metal atom has moved by over 1.6 Å, were counted. Those counts include a deeper search, from new starts and with more moves of anions, for the surface without its Al atom and 3 F. The vacancy was also searched without the limit on moves. More starts were then made from these states' forms and their relatives' (with other ligands, or more or fewer, on this slab or a like one), and most were first relaxed and ranked with a second learned potential. Such a start led DFT to the given form of [the surface without its Al atom and 3 F, with its other metal atoms free to change sites]. This record's counts and times leave out that ranking, and the starts that weren't kept. Molecules' shapes and spins were searched with the learned potential OrbMol-v2. DFT relaxed the lowest one or few of each, and its own lowest is given. A lower form may exist.", "crystal": "The bulk crystal is AlF₃ in the space group R-3c, relaxed in r²SCAN+rVV10, with a 5×5×5 mesh of k-points."}, "known_errors": ["This sort of step hasn't been checked against measurements on surfaces.", "A search with twice the effort and another seed led DFT to a form of one of the changed surfaces over 0.1 eV lower in 11 of 46 repeated cases (by up to 1.33 eV). Those repeats were made without any deeper search. On halides, slabs with 1.5 to 2.1 times the atoms changed 12 cases' energies by 0.076 eV on average (2.1% of their mean size), and by at most 0.22. VASP, on the same structures and where it found the same total moments, changed 26 cases' energies by 0.035 eV on average (1.3% of their mean size), and by at most 0.18. A finer k-mesh changed 24 cases' energies by 0.007 eV on average (0.2% of their mean size), and by at most 0.08.", "With two or more ligands on the atom, one search alone can miss a far lower form. ", "Molecules and crystals passed our check of the changes between like cases, against measured or tabulated enthalpies, which include the vibrations that these energies lack. r²SCAN+rVV10's mean errors, with their shares of the enthalpies' mean size, were 0.17 eV (5%) for 19 sublimations of halides, 0.10 eV (9%) for 13 gaseous dimers and adducts, 0.31 eV (33%) for 9 gas reactions that each exchange two to four F for Cl (half of it from InF₃ alone) and 0.33 eV (35%) for 4 reactions that form gaseous acetylacetonates. In the first two groups its values mostly lie above the enthalpies. On r²SCAN+rVV10's structures the four shares were 4, 8, 50 and 52% in HSE06-D3(BJ); 11, 10, 39 and 46% in rev-vdW-DF2; 43, 42, 41 and 53% in RPBE; 4, 5, 35 and 24% in ωB97M-V.", "Energies are electronic ones, extrapolated to no smearing, with no zero-point, thermal or entropy terms and no spin–orbit coupling. They hold for this slab and coverage, and the slab's size wasn't varied for this case.", "These are differences between minima. No barrier was calculated, nor any decomposition of the ligands, and each gas is the one written molecule, though some would condense or form larger ones."], "values": [{"quantity": "energy to take up the last ligand", "definition": "[the starting surface] + PMe₃ → [the surface with 1 PMe₃ on its Al atom]", "eV": {"r²SCAN+rVV10": -2.17, "HSE06-D3(BJ)": -2.12, "rev-vdW-DF2": -1.91, "RPBE": -0.87, "ωB97M-V": -2.06}, "agreement": "The 4 methods with dispersion agree on the sign, and span 0.26 eV, or 12% of r²SCAN+rVV10's value. RPBE, without dispersion, has the same sign as r²SCAN+rVV10."}, {"quantity": "energy for the atom to leave with its ligands", "definition": "[the surface with 1 PMe₃ on its Al atom] → [the surface without its Al atom and 3 F] + AlF₃(PMe₃)", "eV": {"r²SCAN+rVV10": 6.18, "HSE06-D3(BJ)": 5.69, "rev-vdW-DF2": 5.16, "RPBE": 2.79, "ωB97M-V": 6.0}, "agreement": "The 4 methods with dispersion agree on the sign, and span 1.02 eV, or 17% of r²SCAN+rVV10's value. RPBE, without dispersion, has the same sign as r²SCAN+rVV10."}, {"quantity": "energy for the atom to leave as its plain halide", "definition": "[the starting surface] → [the surface without its Al atom and 3 F] + AlF₃", "eV": {"r²SCAN+rVV10": 5.7, "HSE06-D3(BJ)": 5.23, "rev-vdW-DF2": 4.76, "RPBE": 3.24, "ωB97M-V": 5.46}, "agreement": "The 4 methods with dispersion agree on the sign, and span 0.94 eV, or 16% of r²SCAN+rVV10's value. RPBE, without dispersion, has the same sign as r²SCAN+rVV10."}, {"quantity": "energy of the whole removal from this site", "definition": "[the starting surface] + PMe₃ → [the surface without its Al atom and 3 F] + AlF₃(PMe₃)", "eV": {"r²SCAN+rVV10": 4.02, "HSE06-D3(BJ)": 3.56, "rev-vdW-DF2": 3.25, "RPBE": 1.93, "ωB97M-V": 3.93}, "agreement": "The 4 methods with dispersion agree on the sign, and span 0.77 eV, or 19% of r²SCAN+rVV10's value. RPBE, without dispersion, has the same sign as r²SCAN+rVV10."}, {"quantity": "energy of the vacancy's healing", "definition": "[the surface without its Al atom and 3 F] → [the surface without its Al atom and 3 F, with its other metal atoms free to change sites]", "eV": {"r²SCAN+rVV10": -0.71, "HSE06-D3(BJ)": -0.54, "rev-vdW-DF2": -0.72, "RPBE": -0.78, "ωB97M-V": -0.74}, "agreement": "The 4 methods with dispersion agree on the sign, and span 0.20 eV, or 28% of r²SCAN+rVV10's value. RPBE, without dispersion, has the same sign as r²SCAN+rVV10."}, {"quantity": "energy of the whole removal from the bulk crystal", "definition": "[one Al atom's share of the bulk crystal] + PMe₃ → AlF₃(PMe₃)", "eV": {"r²SCAN+rVV10": 1.75, "HSE06-D3(BJ)": 1.47, "rev-vdW-DF2": 1.33, "RPBE": 0.5, "ωB97M-V": 1.72}, "agreement": "The 4 methods with dispersion agree on the sign, and span 0.42 eV, or 24% of r²SCAN+rVV10's value. RPBE, without dispersion, has the same sign as r²SCAN+rVV10."}], "notes": ["The energies of leaving and removal are to the vacancy at the atom's own site. Adding the energy of healing gives them once its neighbours have moved."], "states": {"about": "All of these are r²SCAN+rVV10's, unless a key names another method. An atom's number is its place in the cell, and a bonded neighbour is any atom within about 1.3 times the sum of the covalent radii. A slab's gap and edges are those of the whole thin slab at its k-points, surface states and underside included, so they aren't the material's own. Where a molecule has no bound empty level, its LUMO is a state of its box. The dipole is the whole cell's, and is positive where its positive end is on top. Numbers differ from state to state. Positions are those of the reacting atom, its ligands and their bonded neighbours, or of the atoms around a vacancy, with the vacuum along +z.", "each": [{"state": "the starting surface", "formula": "Al₄₈F₁₄₄", "bonded_neighbours_Å": {"Al16": "F102 1.73, F103 1.75, F101 1.76, F100 1.76, F104 1.76"}, "bonds_that_tie_it_to_the_surface_Å": {"Al16": [1.73, 1.75, 1.76, 1.76, 1.76]}, "bader_charges_e": {"Al16": 2.66}, "gap_eV": {"r²SCAN+rVV10": 6.76, "HSE06-D3(BJ)": 8.2}, "band_edges_from_the_vacuum_eV": {"r²SCAN+rVV10": {"highest_filled": -10.18, "lowest_empty": -3.42}, "HSE06-D3(BJ)": {"highest_filled": -11.37, "lowest_empty": -3.17}}, "dipole_e_Å": 0.0, "positions_Å": "Al16 10.92 3.88 14.53; F100 12.66 4.09 14.42; F101 10.80 5.52 15.13; F102 10.51 4.20 12.88; F103 9.29 3.56 15.10; F104 11.20 2.14 14.41"}, {"state": "the surface with 1 PMe₃ on its Al atom", "formula": "Al₄₈PC₃H₉F₁₄₄", "bonded_neighbours_Å": {"Al16": "F103 1.80, F101 1.81, F100 1.81, F104 1.81, F102 1.87, P193 2.50"}, "bonds_that_tie_it_to_the_surface_Å": {"Al16": [1.8, 1.81, 1.81, 1.81, 1.87]}, "ligands'_bonds_to_metal_atoms_Å": ["PMe₃: P193–Al16 2.50"], "rise_from_its_starting_place_Å": 0.29, "bader_charges_e": {"Al16": 2.61, "P193": 1.54, "sum over the ligands": 0.14}, "gap_eV": {"r²SCAN+rVV10": 5.16, "HSE06-D3(BJ)": 6.0}, "band_edges_from_the_vacuum_eV": {"r²SCAN+rVV10": {"highest_filled": -7.71, "lowest_empty": -2.54}, "HSE06-D3(BJ)": {"highest_filled": -8.29, "lowest_empty": -2.29}}, "dipole_e_Å": 0.95, "positions_Å": "Al16 11.00 3.82 14.82; F100 12.73 4.12 14.41; F101 10.75 5.59 15.07; F102 10.61 4.11 13.02; F103 9.24 3.53 15.06; F104 11.23 2.07 14.41; P193 11.31 3.60 17.30; C194 11.77 5.19 18.05; C195 12.47 2.41 18.02; C196 9.72 3.22 18.10; H197 12.75 5.49 17.70; H198 11.80 5.07 19.14; H199 11.05 5.96 17.80; H200 13.49 2.66 17.74; H201 12.38 2.47 19.11; H202 12.21 1.40 17.70; H203 8.97 3.95 17.81; H204 9.39 2.23 17.80; H205 9.86 3.25 19.18"}, {"state": "PMe₃", "formula": "PC₃H₉", "bader_charges_e": {"P1": 1.6}}, {"state": "the surface without its Al atom and 3 F", "formula": "Al₄₇F₁₄₁", "other_starts_relaxed_by_dft_lie_higher_by_eV": [0.11, 0.18, 0.31], "bonded_neighbours_Å": {"F100": "Al14 1.70", "F101": "Al17 1.64", "Al35": "F176 1.64, F146 1.74, F91 1.78, F103 1.85, F141 1.87", "Al15": "F174 1.64, F98 1.77, F97 1.80, F99 1.82, F137 1.84", "Al17": "F101 1.64, F60 1.76, F114 1.81, F64 1.83, F102 1.83", "Al44": "F179 1.64, F171 1.72, F166 1.77, F167 1.85, F172 1.88", "F99": "Al43 1.78, Al15 1.82", "Al43": "F170 1.73, F168 1.75, F172 1.76, F169 1.77, F99 1.78"}, "gap_eV": {"r²SCAN+rVV10": 6.02, "HSE06-D3(BJ)": 7.42}, "dipole_e_Å": 0.46, "positions_Å": "Al15 11.12 7.30 14.75; Al17 10.87 0.34 14.80; Al35 7.53 3.87 14.70; Al43 14.56 7.33 14.50; Al44 14.53 3.80 14.86; F99 12.89 7.02 15.03; F100 10.51 4.28 12.85; F101 11.01 1.89 15.33"}, {"state": "AlF₃(PMe₃)", "formula": "AlPC₃H₉F₃", "bonded_neighbours_Å": {"Al1": "F3 1.66, F4 1.66, F2 1.66, P5 2.42"}, "bader_charges_e": {"Al1": 2.56, "F2": -0.89, "F3": -0.89, "F4": -0.89, "P5": 1.58}, "homo_lumo_gap_eV": {"r²SCAN+rVV10": 7.04, "HSE06-D3(BJ)": 7.3}, "positions_Å": "Al1 8.47 10.64 9.59; F2 6.98 10.59 10.33; F3 8.64 11.78 8.39; F4 9.78 10.44 10.59; P5 8.47 8.58 8.34; C6 7.20 8.53 7.04; C7 8.15 7.12 9.37; C8 10.03 8.24 7.49; H9 6.22 8.66 7.50; H10 7.23 7.59 6.49; H11 7.36 9.36 6.35; H12 8.15 6.21 8.77; H13 7.19 7.23 9.86; H14 8.92 7.05 10.13; H15 10.84 8.20 8.22; H16 9.99 7.30 6.94; H17 10.25 9.06 6.80"}, {"state": "AlF₃", "formula": "AlF₃", "bonded_neighbours_Å": {"Al1": "F4 1.63, F3 1.63, F2 1.63"}, "bader_charges_e": {"Al1": 2.6, "F4": -0.87}}, {"state": "the surface without its Al atom and 3 F, with its other metal atoms free to change sites", "formula": "Al₄₇F₁₄₁", "other_starts_relaxed_by_dft_lie_higher_by_eV": [0.34, 0.46, 0.76, 0.89], "bonded_neighbours_Å": {"Al44": "F101 1.77, F100 1.78, F99 1.81, F91 1.90, F102 1.93, F142 1.97", "F102": "Al17 1.89, Al44 1.93", "F99": "Al44 1.81, Al15 1.90", "F100": "Al44 1.78, Al14 1.80", "F101": "Al44 1.77, Al35 1.84", "Al35": "F177 1.63, F175 1.81, F104 1.82, F178 1.83, F101 1.84", "Al16": "F136 1.76, F149 1.78, F105 1.80, F178 1.82, F104 1.82, F103 1.83", "Al33": "F171 1.63, F148 1.77, F147 1.80, F172 1.81, F166 1.89"}, "gap_eV": {"r²SCAN+rVV10": 6.68, "HSE06-D3(BJ)": 8.1}, "dipole_e_Å": 0.27}]}, "run_times": ["r²SCAN+rVV10 relaxation in our DFT code, with the learned potential PET-MAD choosing the steps, 11 runs (188 to 205 atoms): 57 to 260 s each on 16 vCPUs (AMD EPYC, AMD EPYC 9755, Intel Xeon, Intel Xeon 6975P-C).", "r²SCAN+rVV10 single point in our DFT code, with a search for lower electronic states, 11 runs (188 to 205 atoms): 75 to 232 s each on 16 vCPUs (AMD EPYC, AMD EPYC 9755, Intel Xeon 6975P-C).", "search for low forms with the learned potential PET-MAD and D3(BJ), 3 runs (188 to 205 atoms): 2,564 to 7,490 s each on 16 vCPUs (AMD EPYC).", "search for low forms with the learned potential PET-MAD and D3(BJ), 3 runs (188 to 192 atoms): 2,976 to 3,801 s each on 32 vCPUs (AMD EPYC).", "rev-vdW-DF2 single point in our DFT code, with a search for lower electronic states, 4 runs (188 to 205 atoms): 57 to 162 s each on 16 vCPUs (AMD EPYC, AMD EPYC 9755).", "RPBE single point in our DFT code, with a search for lower electronic states, 4 runs (188 to 205 atoms): 40 to 109 s each on 16 vCPUs (AMD EPYC, AMD EPYC 9755).", "HSE06-D3(BJ) single point in our DFT code, with a search for lower electronic states, 2 runs (188 to 192 atoms): 16 to 24 s each on one H200.", "ωB97M-V single point in our DFT code, with a search for lower electronic states, 2 runs (188 to 192 atoms): 45 to 52 s each on one H200.", "HSE06-D3(BJ) single point in our DFT code, with a search for lower electronic states (205 atoms): 1,205 s on 16 vCPUs (Intel Xeon).", "a run of our DFT code that needed more memory (205 atoms): 749 s on 16 vCPUs (AMD EPYC).", "ωB97M-V single point in our DFT code, with a search for lower electronic states (205 atoms): 1,126 s on 32 vCPUs (Intel Xeon).", "search for a molecule's low forms with the learned potential OrbMol-v2, 3 runs (4 to 17 atoms): 17 to 47 s each on 8 vCPUs (AMD EPYC).", "r²SCAN+rVV10 relaxation of a molecule in our DFT code, with the learned potential OrbMol-v2 choosing the steps, 3 runs (4 to 17 atoms): 13 to 58 s each on 16 vCPUs (AMD EPYC).", "r²SCAN+rVV10 single point of a molecule in our DFT code, with a search for lower electronic states, 3 runs (4 to 17 atoms): 29 to 59 s each on 8 vCPUs (AMD EPYC).", "rev-vdW-DF2 single point of a molecule in our DFT code, with a search for lower electronic states, 3 runs (4 to 17 atoms): 18 to 78 s each on 8 vCPUs (AMD EPYC).", "RPBE single point of a molecule in our DFT code, with a search for lower electronic states, 3 runs (4 to 17 atoms): 10 to 36 s each on 8 vCPUs (AMD EPYC).", "HSE06-D3(BJ) single point of a molecule in our DFT code, with a search for lower electronic states, 2 runs (4 to 13 atoms): 20 to 32 s each on 8 vCPUs (AMD EPYC).", "ωB97M-V single point of a molecule in our DFT code, with a search for lower electronic states, 2 runs (4 to 13 atoms): 63 to 83 s each on 8 vCPUs (AMD EPYC).", "HSE06-D3(BJ) single point of a molecule in our DFT code, with a search for lower electronic states (17 atoms): 13 s on one H200.", "ωB97M-V single point of a molecule in our DFT code, with a search for lower electronic states (17 atoms): 24 s on one H200.", "HSE06-D3(BJ) single point in our DFT code, with a search for lower electronic states (188 atoms): 29 s on one H100.", "ωB97M-V single point in our DFT code, with a search for lower electronic states (188 atoms): 46 s on one H100.", "r²SCAN+rVV10 single point of the bulk crystal in our DFT code, with a search for lower electronic states (8 atoms): 4 s on 16 vCPUs (AMD EPYC).", "rev-vdW-DF2 single point of the bulk crystal in our DFT code, with a search for lower electronic states (8 atoms): 4 s on 16 vCPUs (AMD EPYC).", "RPBE single point of the bulk crystal in our DFT code, with a search for lower electronic states (8 atoms): 3 s on 16 vCPUs (AMD EPYC).", "HSE06-D3(BJ) single point of the bulk crystal in our DFT code, with a search for lower electronic states (8 atoms): 42 s on 16 vCPUs (AMD EPYC).", "ωB97M-V single point of the bulk crystal in our DFT code, with a search for lower electronic states (8 atoms): 23 s on one H200."]}